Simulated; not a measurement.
{"formula": "MgInGaSe4", "space_group": "I-4", "property": "Bader charges", "method": {"name": "r²SCAN+rVV10, with Bader's analysis of the density", "program": "our DFT code", "known_error": "In our tests on over 100 crystals, our DFT code's and VASP's mean charges of an element differed by 0.01 e in the median, and by about 0.3 e at most, in perchlorates, where our DFT code's match a calculation with all the electrons."}, "notes": ["A Bader charge is not an oxidation state: in a salt it's usually smaller, and in an alloy it also counts how the atoms share the space.", "Our own script averages the atoms' charges, and gives any maximum of the density on a bond between two like atoms of a non-metal or metalloid to those atoms.", "The remaining notes are on the crystal's structure and ground state.", "The gap in r²SCAN+rVV10 is typically 20 to 30% too narrow, by our tests."], "values": {"mean_charges_e": {"Mg": 1.64, "In": 1.12, "Ga": 1.08, "Se": -0.96}, "mean_basin_volumes_Å3": {"Mg": 6.9, "In": 20.8, "Ga": 14.6, "Se": 35.6}}, "structure": {"cell": {"a": 5.708, "c": 11.333}, "sites": [["Mg", "2a", 0, 0, 0], ["In", "2c", 0, 0.5, 0.25], ["Ga", "2b", 0, 0, 0.5], ["Se", "8g", 0.2142, 0.2604, 0.629]], "relaxed_in": "r²SCAN+rVV10", "starting_structure": "a calculated one, made by putting other elements into a structure from the Materials Project or the Crystallography Open Database and relaxing it with the learned potential PET-OMat"}, "ground_state": {"method": "r²SCAN+rVV10", "program": "our DFT code", "energy_above_hull_meV_per_atom": 6, "magnetic_order": "none"}, "run_times": {"this_property": ["Our DFT code, r²SCAN+rVV10 single point with Bader charges (7 atoms, 200 k-points): 25 s on 4 vCPUs (AMD EPYC)."]}}